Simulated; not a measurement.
{"property": "binding energies and charge levels of a defect pair", "host": "α-Al₂O₃", "formula": "Al2O3", "space_group": "R-3c", "defect": "Zn on a site of Al next to Zr on a site of Al", "symbol": "Zn_Al–Zr_Al", "method": "The defects' values and the gaps are calculated by DFT, and not measured. The main ones are the hybrid HSE06's, with PBE0's and r²SCAN's beside them where those were obtained. The program is the DFT code, a plane-wave PAW code, at 420 eV, with one mean-value k-point in each supercell. In every functional the cell is held at r²SCAN's lattice, and the host's sites and the distances between them are r²SCAN's. At each charge r²SCAN relaxed many starts in the small cell (sites, bonds made or broken, spins and random moves), and the best of those in the main cell. HSE06 then relaxed the best few at the charges that might be stable, with further starts where a carrier might settle on one atom. PBE0, whose gap is wider, relaxed HSE06's lowest states again. Charged cells have Kumagai and Oba's correction (Phys. Rev. B 89, 195205), by our own code, with the static permittivity. Band edges are the perfect crystal's in the same functional, a hybrid's from a coarse mesh plus r²SCAN's change to a fine one, and they aren't shifted to the measured gap. As a check of the size, r²SCAN's lowest structures were relaxed again in the large cell. There is no spin–orbit coupling, dispersion term or vibrational energy. Each run's spin is collinear and fixed. Open shells with no net spin were tried only on dangling bonds in a covalent crystal, or where some moments had turned over by themselves. Holes on separate anions were mostly tried only with parallel spins, so their net spin is undecided.", "known_error": "Against 60 measured levels of pairs, most of them in Si and none a deep one in an oxide, this method's HSE06 missed by 0.09 eV on average and by at most 0.42, so close levels or spins may be in the wrong order, and 14 of the 60 came out metastable or at or beyond a band's edge. Against 18 measured binding energies HSE06 missed by 0.21 eV on average and by at most 0.74, nearly always binding too strongly. Other functionals' values weren't checked against measurements. Levels in wide-gap oxides and nitrides are probably less sure, since they move with the share of exact exchange. The large cell moved about 95% of r²SCAN's levels and bindings by 0.09 eV or less, though it tends to move a layered host's further. Searching 61 defects again, with three times the random moves, found a lower state in HSE06 for 5 of them, by 0.2 to 0.5 eV, and at 7 of 183 stable charges.", "definitions": "The two parts are nearest neighbours of their kinds of site, except where an atom has left its site and joins them, and an interstitial lies beside its partner or on an atom beside it. A binding energy is the separate parts' energy less the pair's, so it's positive where they attract. At a fixed charge the parts share it in the cheapest way that their counted states allow, which may leave a hole (h⁺) or an electron (e⁻) to the crystal. At a given Fermi level each has its own stable charge, and electrons come and go at that level. A neutral defect is the lowest of its neutral state and its charged ones with their carriers given to the crystal, at the band's edge or self-trapped. Each charge has the lowest sites, shape and spin that were found for it, so a level may join states on unlike sites. Levels are thermodynamic. Stable charges, structures and unlabelled values are HSE06's. A level at or just beyond an edge is of a localised state, and may lie inside the real gap, above all where HSE06's is too narrow. Another functional's values are for the same charges, from its own valence band, and may lie outside its own gap. They're left out where no such state was obtained in it, or its lowest isn't counted. A state isn't counted if a carrier has over 30% of its weight spread on the far half of the atoms, so shallow, hydrogen-like levels are missing, and such a donor or acceptor shows as charged across the gap. Nor is one in which the host breaks down at an extreme charge, by joining its anions with more holes than the parts bring or by further atoms leaving their sites, though most that have a milder charge's shape do count, as do most pairs with v_O at +2. Such states weren't searched in full. A state's energy is its cell's less the perfect cell's, with its electrons exchanged at the valence band's top and no reservoir for its atoms. Its nearest atoms are in Å from its middle. An atom's moment is the spin in its share of the cell, which can be a neighbour's dangling bond's. A small v is a vacancy.", "notes_with_values_in_HSE06_unless_they_name_another_method": ["Some of these results are doubtful; see the notes after them."], "band_gap_eV": {"HSE06": 8.11, "PBE0": 8.86, "r2SCAN": 7.14}, "binding_energies": {"at_fixed_charge": [{"reaction": "Zn_Al(+1) + Zr_Al(+1) → Zn_Al–Zr_Al(+2)", "binding_eV": {"HSE06": -0.17, "PBE0": -0.13, "r2SCAN": -0.27, "r2SCAN_in_the_large_cell": -0.27}}, {"reaction": "Zn_Al(0) + Zr_Al(+1) → Zn_Al–Zr_Al(+1)", "binding_eV": {"HSE06": 0.28, "PBE0": 0.3, "r2SCAN": 0.14, "r2SCAN_in_the_large_cell": 0.16}}, {"reaction": "Zn_Al(-1) + Zr_Al(+1) → Zn_Al–Zr_Al(0)", "binding_eV": {"HSE06": 0.72, "PBE0": 0.73, "r2SCAN": 0.71, "r2SCAN_in_the_large_cell": 0.73}}, {"reaction": "Zn_Al(-1) + Zr_Al(0) → Zn_Al–Zr_Al(-1)", "binding_eV": {"HSE06": 0.23, "PBE0": 0.23, "r2SCAN": 0.25, "r2SCAN_in_the_large_cell": 0.26}}, {"reaction": "Zn_Al(-1) + Zr_Al(-1) + e⁻ → Zn_Al–Zr_Al(-3)", "binding_eV": {"HSE06": -0.06}}], "by_fermi_level_in_HSE06": [{"fermi_level": "the valence band's top", "reaction": "Zn_Al(+1) + Zr_Al(+1) → Zn_Al–Zr_Al(+2)", "binding_eV": {"HSE06": -0.17}}, {"fermi_level": "mid-gap", "reaction": "Zn_Al(-1) + Zr_Al(+1) → Zn_Al–Zr_Al(0)", "binding_eV": {"HSE06": 0.72}}, {"fermi_level": "the conduction band's bottom", "reaction": "Zn_Al(-1) + Zr_Al(-1) + e⁻ → Zn_Al–Zr_Al(-3)", "binding_eV": {"HSE06": -0.06}}], "between_neutral_defects_in_HSE06": {"binding_eV": {"HSE06": 5.84}, "with_their_carriers_in_the_crystal": []}, "further_apart_in_r2SCAN": {"charge": 0, "about": "Some pairings beyond nearest neighbours, on the nearest pair's kinds of site, each relaxed once at its spin, with no search. A negative energy means that it's bound more strongly.", "pairings": [{"sites_apart_Å": 3.85, "energy_above_the_nearest_pair_eV": {"r2SCAN": 0.33}}]}}, "stable_charges_in_HSE06": [2, 1, 0, -1, -3], "charge_transition_levels": [{"transition": "(+2/+1)", "above_valence_band_eV": {"HSE06": 0.12, "PBE0": 0.49, "r2SCAN": -0.17, "r2SCAN_in_the_large_cell": -0.18}, "below_conduction_band_in_HSE06_eV": 7.99}, {"transition": "(+1/0)", "above_valence_band_eV": {"HSE06": 0.57, "PBE0": 0.95, "r2SCAN": 0.18, "r2SCAN_in_the_large_cell": 0.19}, "below_conduction_band_in_HSE06_eV": 7.53}, {"transition": "(0/-1)", "above_valence_band_eV": {"HSE06": 6.63, "PBE0": 7.02, "r2SCAN": 5.88, "r2SCAN_in_the_large_cell": 5.88}, "below_conduction_band_in_HSE06_eV": 1.48}, {"transition": "(-1/-3)", "above_valence_band_eV": {"HSE06": 7.89, "PBE0": 8.28, "r2SCAN": 7.06, "r2SCAN_in_the_large_cell": 7.05}, "below_conduction_band_in_HSE06_eV": 0.22}], "levels_of_metastable_charges_between": [{"transition": "(-1/-2)", "above_valence_band_eV": {"HSE06": 8.0, "r2SCAN": 7.12}, "below_conduction_band_in_HSE06_eV": 0.11}, {"transition": "(-2/-3)", "above_valence_band_eV": {"HSE06": 7.78, "r2SCAN": 7.0}, "below_conduction_band_in_HSE06_eV": 0.33}], "parts_alone": {"Zn_Al": {"stable_charges_in_HSE06": [1, 0, -1], "charge_transition_levels": [{"transition": "(+1/0)", "above_valence_band_eV": {"HSE06": 0.56, "PBE0": 0.92, "r2SCAN": 0.24, "r2SCAN_in_the_large_cell": 0.25}, "below_conduction_band_in_HSE06_eV": 7.55}, {"transition": "(0/-1)", "above_valence_band_eV": {"HSE06": 1.02, "PBE0": 1.38, "r2SCAN": 0.76, "r2SCAN_in_the_large_cell": 0.77}, "below_conduction_band_in_HSE06_eV": 7.09}]}, "Zr_Al": {"stable_charges_in_HSE06": [1, 0, -1], "charge_transition_levels": [{"transition": "(+1/0)", "above_valence_band_eV": {"HSE06": 6.14, "PBE0": 6.52, "r2SCAN": 5.41, "r2SCAN_in_the_large_cell": 5.41}, "below_conduction_band_in_HSE06_eV": 1.97}, {"transition": "(0/-1)", "above_valence_band_eV": {"HSE06": 7.37, "PBE0": 7.77, "r2SCAN": 6.57, "r2SCAN_in_the_large_cell": 6.56}, "below_conduction_band_in_HSE06_eV": 0.73}]}}, "states": [{"method": "HSE06", "charge": 2, "stable_for_fermi_levels_eV": [0.0, 0.12], "net_spin_μB": 2, "structure": "One Zr lies on a 6-fold site of Al, with 6 O at 1.97 to 2.16 Å. One Zn lies 0.36 Å from a 6-fold site of Al, with 4 O at 1.88 to 2.12 Å. Those two atoms are 3.56 Å apart. Its largest moments, in μB, are 0.71 on O and 0.69 on O.", "energy_eV": {"HSE06": -6425.737}, "of_which_Kumagai_Oba_correction_eV": 1.008, "nearest_atoms": ["Zr 1.16 -0.67 1.17", "Zn -1.16 0.67 -1.17", "O -2.15 2.20 -1.60", "O -2.00 -0.93 -1.70", "O 0.66 0.83 -1.63", "O 2.04 -2.30 0.49", "O 2.22 0.86 0.49", "O -0.73 -0.50 0.54", "O 0.48 -1.98 2.72", "O 0.41 0.62 2.72", "O 2.68 -0.63 2.70", "O -0.33 2.08 0.68", "O -2.81 0.79 0.74"], "next_state_found": {"method": "HSE06", "higher_by_eV": {"HSE06": 0.05}, "net_spin_μB": 2, "structure": "One Zr lies on a 6-fold site of Al, with 6 O at 1.97 to 2.15 Å. One Zn lies on a 6-fold site of Al, with 6 O at 1.91 to 2.27 Å. Those two atoms are 3.50 Å apart. Its largest moments, in μB, are 0.64 on O, 0.61 on O, 0.12 on O and 0.10 on O."}}, {"method": "HSE06", "charge": 1, "stable_for_fermi_levels_eV": [0.12, 0.57], "net_spin_μB": 1, "structure": "One Zr lies on a 6-fold site of Al, with 6 O at 1.96 to 2.19 Å. One Zn lies on a 6-fold site of Al, with 6 O at 1.88 to 2.41 Å. Those two atoms are 2.86 Å apart. Its largest moments, in μB, are 0.68 on O.", "energy_eV": {"HSE06": -6425.62}, "of_which_Kumagai_Oba_correction_eV": 0.339, "nearest_atoms": ["Zr 1.17 -0.69 -0.45", "Zn -1.17 0.69 0.45", "O -1.96 2.29 1.03", "O -2.16 -0.84 1.03", "O 0.62 0.56 1.13", "O -0.61 -0.63 -1.26", "O 2.23 0.82 -1.18", "O 2.05 -2.32 -1.18", "O 0.50 -2.04 1.06", "O 2.77 -0.70 1.05", "O -0.44 1.93 -1.22", "O -2.80 0.63 -1.33"], "next_state_found": {"method": "HSE06", "higher_by_eV": {"HSE06": 0.11}, "net_spin_μB": 1, "structure": "One Zr lies on a 6-fold site of Al, with 6 O at 1.97 to 2.17 Å. One Zn lies on a 6-fold site of Al, with 6 O at 1.90 to 2.43 Å. Those two atoms are 3.52 Å apart. Its largest moments, in μB, are 0.68 on O."}}, {"method": "HSE06", "charge": 0, "stable_for_fermi_levels_eV": [0.57, 6.63], "net_spin_μB": 0, "structure": "One Zn lies 0.31 Å from a 6-fold site of Al, with 6 O at 1.91 to 2.30 Å. One Zr lies on a 6-fold site of Al, with 6 O at 2.02 to 2.06 Å. Those two atoms are 2.93 Å apart.", "energy_eV": {"HSE06": -6425.049}, "of_which_Kumagai_Oba_correction_eV": 0, "nearest_atoms": ["Zn 0.00 0.00 1.46", "Zr 0.00 0.00 -1.46", "O 1.81 -0.13 2.04", "O -1.02 -1.50 2.04", "O -0.79 1.64 2.04", "O 1.80 0.11 -2.38", "O -1.00 1.50 -2.38", "O -0.80 -1.61 -2.38", "O 0.83 1.37 -0.18", "O 0.77 -1.41 -0.18", "O -1.61 0.03 -0.18"], "next_state_found": {"method": "HSE06", "higher_by_eV": {"HSE06": 0.09}, "net_spin_μB": 0, "structure": "One Zr lies on a 6-fold site of Al, with 6 O at 1.94 to 2.19 Å. One Zn lies on a 6-fold site of Al, with 6 O at 1.89 to 2.27 Å. Those two atoms are 2.88 Å apart."}}, {"method": "HSE06", "charge": -1, "stable_for_fermi_levels_eV": [6.63, 7.89], "net_spin_μB": 1, "structure": "One Zn lies on a 6-fold site of Al, with 6 O at 1.91 to 2.24 Å. One Zr lies on a 6-fold site of Al, with 6 O at 1.96 to 2.23 Å. Those two atoms are 2.82 Å apart. Its largest moments, in μB, are 0.69 on Zr.", "energy_eV": {"HSE06": -6418.419}, "of_which_Kumagai_Oba_correction_eV": -0.002, "nearest_atoms": ["Zn 1.18 0.65 0.41", "Zr -1.18 -0.65 -0.41", "O 2.96 0.50 1.08", "O 0.33 2.26 1.07", "O 0.21 -0.85 1.21", "O -0.27 0.85 -1.29", "O -0.41 -2.45 -1.17", "O -3.13 -0.62 -1.17", "O -2.07 0.57 1.14", "O 1.88 -0.67 -1.19", "O 1.93 1.98 -1.21", "O -2.00 -2.08 1.10"], "next_state_found": {"method": "HSE06", "higher_by_eV": {"HSE06": 0.08}, "net_spin_μB": 1, "structure": "One Zn lies on a 6-fold site of Al, with 6 O at 1.93 to 2.23 Å. One Zr lies on a 6-fold site of Al, with 6 O at 2.04 to 2.15 Å. Those two atoms are 2.86 Å apart. Its largest moments, in μB, are 0.68 on Zr."}}, {"method": "HSE06", "charge": -2, "stable_for_fermi_levels_eV": null, "net_spin_μB": 0, "structure": "One Zn lies on a 6-fold site of Al, with 3 O at 1.97 Å and 1 Zr at 2.53 Å. One Zr lies 0.37 Å from a 6-fold site of Al, with 6 O at 2.06 to 2.21 Å and 1 Zn at 2.53 Å. Those two atoms are 2.53 Å apart.", "energy_eV": {"HSE06": -6410.42}, "of_which_Kumagai_Oba_correction_eV": 0.352}, {"method": "HSE06", "charge": -3, "stable_for_fermi_levels_eV": [7.89, 8.11], "net_spin_μB": 1, "structure": "One Zn lies between the sites, with 3 O at 1.99 to 2.00 Å. One Zr lies on a 6-fold site of Al, with 6 O at 2.10 to 2.26 Å and 1 Zn at 2.60 Å. A 6-fold site of Al is empty, 1.02 Å from the Zn and 3.62 Å from the Zr. Those two atoms are 2.60 Å apart. Its largest moments, in μB, are 0.66 on Zr.", "energy_eV": {"HSE06": -6402.645}, "of_which_Kumagai_Oba_correction_eV": 0.941, "nearest_atoms": ["Zn 0.01 0.00 0.53", "Zr -0.02 -0.01 -2.07", "O 1.08 1.66 0.74", "O 0.92 -1.76 0.77", "O -1.97 0.13 0.74", "O -1.14 -1.69 -1.50", "O -0.76 -1.32 2.97", "O -0.76 1.35 2.97", "O 1.55 0.02 2.97", "O -0.90 1.81 -1.45", "O 2.03 -0.10 -1.50", "O 0.82 -1.31 -3.70", "O -1.56 -0.03 -3.72", "O 0.76 1.36 -3.69", "Al 0.01 0.01 4.00"], "next_state_found": {"method": "HSE06", "higher_by_eV": {"HSE06": 0.29}, "net_spin_μB": 1, "structure": "One Zn lies 0.98 Å from a 6-fold site of Al, with 3 O at 1.96 to 1.99 Å and 1 Al at 2.52 Å. One Zr lies on a 6-fold site of Al, with 6 O at 2.07 to 2.24 Å and 1 Zn at 2.68 Å. Those two atoms are 2.68 Å apart. Its largest moments, in μB, are 0.65 on Zr."}}, {"method": "HSE06", "charge": -4, "stable_for_fermi_levels_eV": null, "net_spin_μB": 2, "structure": "One Zn lies between the sites, with 3 O at 2.03 to 2.04 Å and 1 Zr at 2.57 Å. One Zr lies on a 6-fold site of Al, with 6 O at 2.17 to 2.29 Å and 1 Zn at 2.57 Å. A 6-fold site of Al is empty, 1.01 Å from the Zn and 3.58 Å from the Zr. Those two atoms are 2.57 Å apart. Its largest moments, in μB, are 1.19 on Zr, 0.11 on O, 0.11 on O and 0.11 on O.", "energy_eV": {"HSE06": -6393.929}, "of_which_Kumagai_Oba_correction_eV": 1.898}], "search": {"charges_tried": [-4, -3, -2, -1, 0, 1, 2], "r2SCAN_relaxations_in_the_small_cell": 422, "r2SCAN_relaxations_in_the_main_cell": 53, "HSE06_relaxations": 33}, "host_crystal": {"lattice": "relaxed in r²SCAN", "primitive_cell_Å": ["-4.7587 0.0000 0.0000", "2.3794 -4.1212 0.0000", "-2.3794 1.3737 4.3315"], "atoms_Å": ["Al -4.7587 0.0000 1.9243", "Al 0.0000 -2.7474 2.4072", "Al -2.3794 -1.3737 0.2415", "Al -2.3794 -1.3737 4.0901", "O -3.3008 0.0000 3.2487", "O -1.4579 -2.7474 1.0829", "O -3.1083 -2.8586 3.2487", "O -1.6504 0.1112 1.0829", "O -0.7289 -1.2626 3.2487", "O -4.0298 -1.4849 1.0829"], "static_permittivity_in_r2SCAN_xx_yy_zz": [9.3, 9.3, 11.3], "supercells": {"small": {"atoms": 80, "nearest_image_Å": 9.5}, "main": {"atoms": 190, "nearest_image_Å": 12.7, "matrix": [[-2, -3, -1], [0, 2, -1], [3, 0, -1]], "k_point": [0.23, -0.23, -0.25]}, "large": {"atoms": 380, "nearest_image_Å": 16.1}}}, "notes_on_the_results": {"notes_with_values_in_HSE06_unless_they_name_another_method": ["Zn_Al–Zr_Al(-3) has rearranged so that its parts' sites are 3.85 Å apart, against 2.65 Å for the nearest such sites, so its binding and levels aren't those of a plain pair on nearest sites. One on neighbouring sites was 0.29 eV higher.", "Zn_Al–Zr_Al(-3) has more electrons than such parts usually hold, near the conduction band, so some may be the host's own.", "Zr_Al(-3) has a state in which atoms of the host have left their sites to take the further electrons, which isn't counted. It would lie under the more positive charges for a Fermi level above 8.06 eV.", "Zr_Al(-2) has a state in which atoms of the host have left their sites to take the further electrons, which isn't counted. It would lie under the more positive charges for a Fermi level above 8.03 eV."]}, "run_times": ["search of many r²SCAN relaxations, four at a time, in the small cell, 10 runs (80 atoms): 487 to 1,430 s each on 16 vCPUs (AMD EPYC, Intel Xeon).", "r²SCAN relaxation, in the main cell, 55 runs: 32 to 295 s each on 8 vCPUs (AMD EPYC, Intel Xeon).", "HSE06 band edges, in the primitive cell (10 atoms): 9 s on 32 vCPUs (AMD EPYC).", "r²SCAN band edges, in the primitive cell, 2 runs (10 atoms): 8 to 29 s each on 32 vCPUs (AMD EPYC).", "HSE06 relaxation, in the main cell, 34 runs: 5 to 17 s each on one H100.", "r²SCAN relaxation, in the large cell: 32 s on 32 vCPUs (AMD EPYC).", "r²SCAN relaxation, in the large cell, 5 runs: 5 to 10 s each on one H100.", "PBE0 relaxation, in the main cell, 6 runs: 5 to 10 s each on one H100.", "PBE0 band edges, in the primitive cell (10 atoms): 10 s on 32 vCPUs (AMD EPYC)."]}